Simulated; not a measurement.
{"formula": "Ba2Mg2P3", "space_group": "C2/m", "property": "dielectric response", "method": {"name": "r²SCAN perturbation theory for the field, and r²SCAN+rVV10 finite displacements for the vibrations, at 0 K", "program": "dft", "known_error": "In our tests against measurements, in r²SCAN, electronic permittivities of main-group and closed-shell compounds were typically 4% too high (65 crystals), and static ones under 20 were 4% off (85, mostly measured at room temperature)."}, "notes": ["In our tests on crystals that have gaps under 1.5 eV and no Pb or Bi, the electronic permittivity was up to 40% off.", "The indices and the reflectance, at normal incidence, hold well below the gap and above the vibrations, and the polarisability is by Clausius and Mossotti's relation. A single permittivity is a mean over directions, and the single index and the reflectance follow from the mean electronic permittivity. The principal indices are listed lowest first, and the birefringence is their spread.", "Tensors have x along a and y in the plane of a and b, and a Born tensor is that of the atom at its site's listed position, with a row for each direction of the field. An element's sites are numbered in the structure's order.", "The listed frequencies are harmonic, at Γ and transverse, with each degenerate set given once. Stability away from Γ wasn't calculated."], "caution": "Some of these results are doubtful; see the notes after them.", "values": {"static_permittivity": 16.5, "electronic_permittivity": 8.12, "ionic_permittivity": 8.39, "refractive_index": 2.85, "principal_refractive_indices": [2.82, 2.858, 2.872], "birefringence": 0.052, "reflectance_below_the_gap": 0.231, "electronic_polarisability_Å3_per_formula_unit": 31.0, "static_permittivity_tensor": [[16.2, 0, 0.6], [0, 16.5, 0], [0.6, 0, 16.8]], "electronic_permittivity_tensor": [[7.98, 0, 0.08], [0, 8.17, 0], [0.08, 0, 8.23]], "born_charges_e": [{"site": "Ba1", "mean": 2.55, "tensor": [[2.82, 0, -0.02], [0, 2.6, 0], [-0.14, 0, 2.25]]}, {"site": "Ba2", "mean": 2.79, "tensor": [[3.02, 0, 0.26], [0, 2.54, 0], [0.72, 0, 2.82]]}, {"site": "Mg1", "mean": 1.72, "tensor": [[1.72, 0, -0.22], [0, 1.86, 0], [-0.27, 0, 1.58]]}, {"site": "Mg2", "mean": 1.73, "tensor": [[1.59, 0, -0.08], [0, 1.8, 0], [-0.4, 0, 1.79]]}, {"site": "P1", "mean": -3.12, "tensor": [[-3.17, 0, -0.09], [0, -2.97, 0], [-0.05, 0, -3.23]]}, {"site": "P2", "mean": -3.14, "tensor": [[-3.55, 0, 0.05], [0, -3.15, 0], [0.07, 0, -2.71]]}, {"site": "P3", "mean": -2.54, "tensor": [[-2.43, 0, 0.1], [0, -2.68, 0], [0.06, 0, -2.49]]}], "infrared_active_frequencies_cm-1": [61, 65, 99, 113, 129, 146, 148, 167, 182, 184, 202, 232, 239, 271, 291, 309, 311, 345], "permittivity_that_each_adds": [0.24, 0.21, 0.02, 0.61, 1.33, 1.01, 1.09, 0.49, 0.96, 0.01, 0.4, 0.17, 0.15, 0.09, 0.53, 0.31, 0.45, 0.32], "other_optical_frequencies_cm-1": [65, 75, 76, 80, 94, 100, 105, 123, 154, 165, 172, 183, 213, 237, 263, 281, 286, 305, 311, 354, 397], "highest_polar_longitudinal_frequency_cm-1": 371}, "structure": {"cell": {"a": 16.859, "b": 4.404, "c": 12.361, "beta": 126.41}, "sites": [["Ba", "4i", 0.1146, 0, 0.4621], ["Ba", "4i", 0.2272, 0, 0.8285], ["Mg", "4i", 0.0859, 0, 0.1501], ["Mg", "4i", 0.4644, 0, 0.1821], ["P", "4i", 0.1073, 0, 0.9564], ["P", "4i", 0.3529, 0, 0.7095], ["P", "4i", 0.4385, 0, 0.3881]], "relaxed_in": "r²SCAN+rVV10", "starting_structure": "a calculated one from the Alexandria database"}, "ground_state": {"method": "r²SCAN+rVV10", "program": "dft", "energy_above_hull_meV_per_atom": 11, "magnetic_order": "none"}, "notes_on_the_results": {"notes": ["The least direct gap is only 0.61 eV in r²SCAN+rVV10, whose gaps are usually too narrow, so the electronic permittivity and the figures that grow with it may be too large. In our tests r²SCAN's ε∞ was 7% above measurement in GaAs, but 29% in Cu₂O, whose band edge has d states.", "Of the 8.39 that the ions add to the mean permittivity, 1.33 comes from the vibration at 129 cm⁻¹ (kinetic energy 40% P, 38% Ba and 22% Mg), 1.09 from that at 148 cm⁻¹ (88% P and 12% Ba) and 1.01 from that at 146 cm⁻¹ (38% Ba, 31% P and 30% Mg). The lowest vibration that adds 0.1 or more is at 61 cm⁻¹ (96% Ba), and adds 0.24. The polar vibrations' mean frequency, weighted by what each adds and taken over inverse squares, is 141 cm⁻¹.", "The lowest optical vibration's kinetic energy is 96% Ba, and the highest one's 97% P.", "The structure's symmetry forbids piezoelectricity.", "The remaining notes are on the crystal's structure and ground state.", "At its size, the gap in r²SCAN+rVV10 is typically 20 to 40% too narrow, by our tests, and can be under half the real one."]}, "run_times": {"this_property": ["r²SCAN+rVV10 finite-difference Γ-point phonons with their ground state (14 atoms, 120 k-points): 3.2 min on 16 vCPUs (Intel Xeon).", "r²SCAN DFPT permittivity and Born charges with their ground state (14 atoms, 120 k-points, 540-point k-mesh for the density and further k-points of its own for the field's response): 2.5 min on 16 vCPUs (AMD EPYC).", "Together these used 92 vCPU-minutes."]}}